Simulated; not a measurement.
{"formula": "Y2FeCo2", "space_group": "Immm", "property": "altermagnetism and spin splitting", "method": {"name": "r²SCAN", "program": "dft", "known_error": "Its classing of a given order agreed with a second analysis for all 137 antiferromagnets in our tests, so it is as sure as the calculated order and structure."}, "notes": ["In the calculated order, spins are parallel out to 4.30 Å, and opposed in all of the Co–Fe pairs at 4.49 Å and in none of the Co–Co pairs at 4.69 Å. The real crystal's pattern can be another.", "The remaining notes are on the crystal's structure and ground state.", "r²SCAN puts the magnetic metals Cr, Fe and Co too low in energy beside many of their compounds, so one that has been made can seem unstable, most of all where that element is among its competing phases.", "r²SCAN can give a metal moments that are too large, or that the real one lacks, and can choose the wrong order."], "structure": {"cell": {"a": 4.019, "b": 5.198, "c": 8.656}, "sites": [["Y", "4i", 0, 0, 0.2995], ["Fe", "2b", 0, 0.5, 0.5], ["Co", "4g", 0, 0.2677, 0]], "relaxed_in": "r²SCAN", "starting_structure": "a calculated one from the Alexandria database"}, "values": {"is_altermagnet": false, "largest_spin_moment_within_a_sphere_μB": 2.78}, "ground_state": {"method": "r²SCAN", "program": "dft", "energy_above_hull_meV_per_atom": 56, "magnetic_order": "antiferromagnetic"}, "notes_on_the_results": {"notes": ["It isn't an altermagnet, since a translation takes one spin's atoms to the other's, which makes the two spins' bands the same at every k-point. None of the orders that were searched is one."]}}